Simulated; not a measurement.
{"formula": "K4Y3MnS8", "space_group": "R-3m", "property": "band gap", "method": {"name": "HSE06, without phonons or spin–orbit coupling", "program": "The DFT code, with its own PAW data", "known_error": "In our tests on eight chalcogenides of divalent manganese, HSE06 missed the measured gap by 0.3 eV on average, and was about 1 eV too narrow in the one oxide."}, "notes": ["HSE06 can hold up moments and open a false gap in a compound that is really a metal, as many with one d electron or a mixed valence are.", "The remaining notes are on the crystal's structure and ground state.", "Without a U, r²SCAN+rVV10 can turn an insulating sulfide or selenide with moments into a metal, as r²SCAN did GaV₄S₈ in our tests, though most such metals had no gap in HSE06 either.", "r²SCAN+rVV10 can give a metal moments that are too large, or that the real one lacks, and can choose the wrong order."], "caution": "The crystal's structure or ground state is in some doubt; see the notes after the results.", "values": {"band_gap_eV": 0.41, "gap_type": null, "least_direct_gap_eV": null}, "structure": {"cell": {"a": 7.891, "c": 21.784}, "sites": [["K", "3a", 0, 0, 0], ["K", "9e", 0.5, 0, 0], ["Y", "9d", 0.5, 0, 0.5], ["Mn", "3b", 0, 0, 0.5], ["S", "6c", 0, 0, 0.2357], ["S", "18h", 0.1582, 0.8418, 0.5658]], "relaxed_in": "r²SCAN+rVV10", "starting_structure": "a calculated one from the Alexandria database"}, "ground_state": {"method": "r²SCAN+rVV10", "program": "dft", "energy_above_hull_meV_per_atom": 55, "band_gap_eV": 0.0, "magnetic_order": "ferromagnetic", "kind_of_order_is_decided_in_this_method": false}, "notes_on_the_results": {"notes": ["By itself the majority spin has a gap of 0.41 eV, and the minority spin one of 3.16.", "The band edges were sought over the whole zone, but the least direct gap wasn't.", "HSE06's state is the lowest that the DFT code found in a search among other orbitals, spin states and valences, in the ground state's cell and magnetic order.", "It lies 2.5 meV per atom below the state that HSE06 reaches without a search, which has no gap.", "Its orbitals appear to be complex ones, which carry currents even without spin–orbit coupling, since the DFT code gave up the symmetry between k and −k for them.", "Exact exchange can favour those in a structure that is held symmetric, whereas a distortion might favour real orbitals, with another gap.", "The search can miss a lower state, and doesn't try orders of the charges or orbitals that need a larger cell.", "The gap is from a k-mesh of 50 points, and changes by under 1% on one of 147.", "The remaining notes are on the crystal's structure and ground state.", "The magnetic order is undecided, since the lowest states are too close to rank with confidence.", "The Mn ions lie on a symmetry axis and, by a rough count from the net moment, may have their d level partly filled. Uniform strains that split it led to no clearly lower state, but no run started from a Jahn–Teller distortion that alternates from ion to ion. So r²SCAN+rVV10 could have missed a gap that needs such a distortion, or an order of the orbitals or charges.", "The ground state's Fermi level lies about 0.2 eV below a gap of about 1.6 eV, with 1 hole between them for every 16 atoms."]}, "run_times": {"this_property": ["HSE06 single point (16 atoms, 50 k-points, spin-polarised): 83 s on 16 vCPUs (Intel Xeon).", "HSE06 search for a lower state of the electrons (16 atoms, 50 k-points, spin-polarised): 30 min on 16 vCPUs (Intel Xeon).", "HSE06 single point with a search for the band edges (16 atoms, 50 k-points, spin-polarised): 8.6 min on 16 vCPUs (Intel Xeon).", "HSE06 single point with a search for the band edges, on a denser k-mesh (16 atoms, 147 k-points, spin-polarised): 13 min on 16 vCPUs (Intel Xeon).", "Together these used 14 vCPU-hours."]}}